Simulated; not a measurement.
{"formula": "Hf2Cu", "space_group": "I4/mmm", "property": "relaxed structure and ground state", "method": {"name": "r²SCAN", "program": "ABINIT 10.8.3", "in_general": "The crystal is relaxed with density functional theory in ABINIT, a plane-wave PAW code, using r²SCAN, a meta-GGA functional, with spin. DFT starts from a learned potential's guess (PET-MAD or PET-OMat) where that lies near the starting structure, and from the starting structure too where the guess goes far. A few collinear magnetic orders are tried wherever a moment survives, and the relaxation keeps the starting symmetry unless such an order lowers it. All this is at 0 K, for perfectly ordered crystals, without zero-point energy, spin–orbit coupling, a Hubbard U or long-range dispersion forces. ABINIT's PAW files are the JTH set, which was made with PBE."}, "structure": {"cell": {"a": 3.158, "c": 11.129}, "sites": [["Hf", "4e", 0, 0, 0.344], ["Cu", "2a", 0, 0, 0]], "relaxed_in": "r²SCAN", "starting_structure": "a measured one from the Crystallography Open Database", "before_relaxation": {"space_group": "I4/mmm", "cell": {"a": 3.17, "c": 11.133}, "sites": [["Hf", "4e", 0, 0, 0.34], ["Cu", "2a", 0, 0, 0]]}}, "values": {"volume_Å3_per_atom": 18.5, "density_g_per_cm3": 12.58, "formation_energy_eV_per_atom": -0.162, "band_gap_eV": 0.0, "magnetic_order": "none"}, "measured": ["Measured at an unlisted temperature: a = 3.170 Å and c = 11.133 Å (Transactions of the Metallurgical Society of AIME 224, 195, 1962; COD 1524980). The relaxed volume is 0.8% smaller. In the measured cell, the relaxed fractional coordinates put every atom within 0.05 Å of its measured place."], "notes_on_the_results": {"notes": ["Relaxed Hf₂Cu: space group I4/mmm, 3 atoms in the primitive cell, 18.50 Å³ per atom, 12.58 g/cm³", "Neighbours: Hf has 4 Cu at 2.83 Å and 9 Hf (4 at 3.06, 4 at 3.16 and 1 at 3.47 Å). Cu has 8 Hf at 2.83 Å and 4 Cu at 3.16 Å [distorted cuboctahedron].", "Formation energy: −0.162 eV per atom, from hcp Hf (space group P6_3/mmc) and fcc Cu (space group Fm-3m).", "Magnetism: no moments. No lower state came from starting with parallel spins.", "Band gap (r²SCAN): none, so it is a metal. The density of states at the Fermi level, averaged over about 0.1 eV, is 0.46 per eV per atom."]}, "run_times": {"this_calculation": ["ABINIT, r²SCAN single point, 3 runs (3 atoms, light settings): from 49 s (400 k-points) to 3.1 min (400 k-points, spin-polarised) on 16 vCPUs, summing to 5.5 min.", "The learned potential PET-OMat, finite-difference Hessian to precondition DFT's relaxation, 2 runs (3 atoms): 12 to 13 s each on 4 vCPUs (Intel Xeon).", "ABINIT, r²SCAN relaxation, 2 runs (3 atoms): 2.4 min (400 k-points, 3 steps) and 8.0 min (1,944 k-points, 2 steps) on 16 vCPUs.", "ABINIT, r²SCAN single point with band energies (3 atoms, 800 k-points, bands at 184 k-points): 1.9 min on 16 vCPUs (Intel Xeon).", "Together these used 4.8 vCPU-hours."]}}